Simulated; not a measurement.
{"formula": "PbBiS2Br", "space_group": "P2_1/m", "property": "refractive index and optical absorption", "method": {"name": "r²SCAN+rVV10 by independent particles, moved to HSE06's gap, without excitons, local fields, phonons or spin–orbit coupling", "program": "dft", "known_error": "In our tests on 54 crystals with direct gaps over 1.2 eV, it missed the refractive index measured below the gap by 3% on average, while Abbe numbers were about a quarter too high, and absorption near the edge was often only half the measured."}, "notes": ["Local fields would lower the index and the absorption most for light polarised perpendicular to its layers. In our tests on four layered semiconductors, that index less the one within the layers was 0.2 to 0.6 too high, so a large birefringence may be half the real one, and a small one many times too small or of the wrong sign. If p, d or f levels of Pb and Bi form a band edge, spin–orbit coupling mixes them, which can brighten a weak or forbidden transition, though not one that parity forbids, and can shrink the spread between polarisations.", "The onsets share the error of HSE06's gap. In our tests on ten halides of Tl or Pb, HSE06 without spin–orbit coupling missed the measured gap by 0.3 eV on average, either way.", "In our tests on five halides of Tl or Pb, HSE06's gap with the coupling was 0.4 to 1.0 eV narrower than the measured one.", "Coordinates of k are in the reciprocal axes of the conventional cell.", "The remaining notes are on the crystal's structure and ground state.", "Without spin–orbit coupling, the gap in r²SCAN+rVV10 of a compound of Pb, Bi or Po can be far wider than the real one, as it is in PbTe and Bi₂Te₃.", "With spin–orbit coupling a gap in r²SCAN+rVV10 is usually too narrow, so it needn't be nearer the real one than the gap without."], "caution": "Some of these results are doubtful; see the notes after them.", "values": {"refractive_index_at_long_wavelengths": 2.77, "electronic_permittivity": 7.68, "refractive_index_at_589_nm": 3.13, "refractive_index_at_589_nm_by_polarisation": {"nearly perpendicular to the bc plane": 2.78, "at 3° from c": 3.12, "along b": 3.44}, "birefringence_at_long_wavelengths": 0.436, "birefringence_at_589_nm": 0.659, "abbe_number": null, "onset_of_direct_absorption_at_1_per_μm_eV": 2.51, "onset_above_band_gap_eV": 0.63, "onset_of_direct_absorption_at_10_per_μm_eV": 2.93, "direct_absorption_at_589_nm_per_μm": 0.042, "efficiency_of_an_ideal_solar_cell_0.5_μm_thick_by_direct_absorption_percent": 9.8}, "structure": {"cell": {"a": 6.856, "b": 5.34, "c": 8.608, "beta": 107.45}, "sites": [["Pb", "2e", 0.2114, 0.25, 0.4373], ["Bi", "2e", 0.1913, 0.25, 0.9213], ["S", "2e", 0.9359, 0.25, 0.092], ["S", "2e", 0.9346, 0.25, 0.6357], ["Br", "2e", 0.5545, 0.25, 0.2682]], "relaxed_in": "r²SCAN+rVV10", "starting_structure": "a calculated one from the Alexandria database"}, "ground_state": {"method": "r²SCAN+rVV10", "program": "dft", "energy_above_hull_meV_per_atom": 75, "magnetic_order": "none"}, "notes_on_the_results": {"notes": ["Every transition is moved up by 0.43 eV, which makes the least direct gap 1.94 eV, as in HSE06. The band gap in HSE06 is 1.88 eV, and without phonons nothing is absorbed between the two.", "The transition across r²SCAN+rVV10's least direct gap, at the zone-boundary point k = (0.5, 0, 0), is forbidden or nearly so: its Kane energy 2|p|²/m is under 0.01 eV. The first transition at that point whose mean Kane energy is 1 eV or more lies 0.85 eV higher.", "Direct absorption that is under 1 per μm, but can still matter in a thick piece, begins at the least direct gap of 1.94 eV.", "Some polarisation reaches 1 per μm at 2.43 eV, and at 2.72 eV all of them do, a spread of 0.29 eV. The first polarisation lies perpendicular to the ab plane and the last along b, 90° apart.", "Up to 9 eV, the mean ε₂, smoothed by 0.1 eV, has peaks of 13 at 3.4 eV, 11 at 4.8 eV and 11 at 5.6 eV.", "Light of 589 nm lies above the direct gap, so the index there is the real part of a complex one, which we haven't tested and which can change fast with the wavelength. The mean index rises by 0.4161 from 656 to 486 nm, for an Abbe number of 5.1, which doesn't count, since the crystal absorbs at or near those wavelengths.", "Sunlight (AM1.5G) offers 17.5 mA/cm² above the band gap of 1.88 eV, of which a film 500 nm thick on a mirror, with no reflection at its front, absorbs 6.9 by direct transitions. With only the radiative loss of a perfect absorber with that gap, a film's efficiency would be 9.8%.", "Spin–orbit coupling, which is left out, narrows the least direct gap by 0.23 eV, and may move the onsets by as much. The absorption at 589 nm could then be much stronger."]}, "run_times": {"this_property": ["HSE06 single point with band energies (10 atoms, 54 k-points, bands at 7 k-points): 13 s on 16 vCPUs (AMD EPYC).", "r²SCAN+rVV10 single point with independent-particle optics (10 atoms, 60 k-points, 30-point k-mesh for the optics, 101 bands, k·p interpolation between the k-points): 37 s on 4 vCPUs (AMD EPYC).", "r²SCAN+rVV10 single point with independent-particle optics (10 atoms, 60 k-points, 1 k-point for the optics, 20 empty bands): 23 s on 4 vCPUs (AMD EPYC).", "Together these used 7.5 vCPU-minutes."]}}